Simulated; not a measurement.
{"formula": "CaSnF6", "space_group": "R-3", "property": "point defect", "of": {"defect": "Al on Sn's site"}, "method": {"name": "r²SCAN supercell at one k-point, searched from several starting structures in PBEsol, corrected for its size, and set against HSE06's band edges", "program": "VASP 6.6.1, with our DFT code for the band edges and the permittivity, and pydefect 0.10.1 for the correction", "known_error": "Twenty-four acceptors' levels were 0.26 eV from measured ones on average, and mostly too deep; formation energies were 0.5 eV off for Schottky and Frenkel pairs, nearly all in halides, and a like calculation of neutral oxygen vacancies was 0.8 eV off."}, "notes": ["Charges from +3 to −1 were calculated, in a supercell of 48 atoms whose images lie 10.0 Å apart. There, at one mean-value k-point, away from Γ, VASP relaxed 16 defect structures with PBEsol, and then, with r²SCAN, the best at each charge that the defect held. A relaxation stops, often at its first step in the second functional, once it is predicted to gain under 4 meV more in the first or 8 meV in the second, and that gain is counted. One that runs out of steps may have up to 50 meV left. The size correction (after Kumagai and Oba) uses a static permittivity of 4.6 to 4.9 by axis.", "Only the nearest neighbours are listed, so longer bonds may be left out.", "The remaining notes are on the crystal's structure and ground state.", "The gap of a halide in r²SCAN is typically 25 to 35% too narrow, by our tests."], "caution": "Some of these results are doubtful; see the notes after them.", "values": {"stable_charges": null, "transition_levels": null, "formation_energy_with_fermi_level_at_valence_band_top_eV": null, "formation_energy_with_fermi_level_in_mid_gap_eV": null}, "structure": {"cell": {"a": 5.678, "c": 14.707}, "sites": [["Ca", "3a", 0, 0, 0], ["Sn", "3b", 0, 0, 0.5], ["F", "18f", 0.0237, 0.4214, 0.2442]], "relaxed_in": "r²SCAN", "starting_structure": "a calculated one from the Materials Project"}, "ground_state": {"method": "r²SCAN", "program": "our DFT code", "energy_above_hull_meV_per_atom": 0, "magnetic_order": "none"}, "notes_on_the_results": {"notes": ["The band edges are HSE06's, by our DFT code, 8.1 eV apart. Aligned by the mean electrostatic potential, HSE06's valence-band top lies 1.12 eV below r²SCAN's, and its conduction-band bottom 0.32 eV above r²SCAN's, whose gap is 6.71 eV with the supercell's settings. These values leave out spin–orbit coupling, which hardly changes the ground state's gap. Unless it is said below, a deep level stays put while those edges move, so its depth changes by that edge's shift.", "The defect's levels aren't settled, since at a charge of +3 and +1 the whole cell rearranged. Started from the same rearrangement, the perfect supercell gains nothing that matters in PBEsol, so the rearrangement is the defect's own, and reaches too far for this cell.", "The study goes on without counting those runs of the defect, so none of the numbers below is settled. As the Fermi level rises through the gap, the defect's charge goes from 0 to −1. (0/−1) lies 4.01 eV above the valence-band top and 4.14 eV below the conduction-band bottom: its hole traps itself on a pair of F that were 2.58 Å apart. That comes from the closed shell's own orbital, counted from the band edge, which avoids the self-interaction that spreads such a carrier. This level moves with that edge, so HSE06's shift is no part of its depth. A missing state could only deepen the acceptor level.", "At a charge of −1, it has 6 F at 1.82 Å, where Sn had 6 F at 1.97 Å. At a charge of 0 the defect has the trapped hole. It is shared by two F, which close from 2.58 to 2.00 Å and hold 54% and 44% of its orbital.", "Formation energy, not settled: 0.47 eV with the Fermi level in mid-gap (0.53 eV at the valence-band top and −3.60 eV at the conduction-band bottom), under the conditions of growth that favour the defect most, with chemical potentials, counted from the elements at 0 K, of −12.21 eV for Al and −9.47 eV for Sn, in equilibrium with F₂ gas at 1000 K and 1 bar, solid CaF₂ from the Materials Project and solid AlF₃ from the Materials Project. Where the energy is below zero, the defect would form until it had moved the Fermi level.", "At a charge of 0 the defect can capture an electron from the conduction-band bottom, which frees 4.14 eV. Its luminescence isn't settled, since its levels aren't, so these numbers are only for information. The atoms then move, by 4.5 amu^½ Å in mass-weighted distance, and give 2.56 eV to phonons, so the emission peaks at 1.58 eV. Of that relaxation, 0.63 eV is the correction for the cell's size, mostly for the ions' polarisation beyond it. The motion and its forces are only those within the cell. By the forces that set off that motion, the phonons' mean energy is 58 meV, and so the Huang–Rhys factor is 44. That makes the band 0.90 eV wide at half its height in the cold, and 1.01 eV at 300 K. The two states' parabolas cross 0.24 eV up, which is the classical barrier to capture without light. Any error in HSE06's gap passes into these energies.", "At a charge of +3 and +1 at least one starting structure didn't settle, or rearranged the whole cell, and is left out.", "These further numbers aren't settled. A state at a charge of +1 isn't counted, since this method can't put a further, loosely held hole on the same footing as the trapped first one. A state at a charge of +1 isn't counted, since the whole cell rearranged. If they are counted, then by r²SCAN's own states, at +3, +2, +1, 0 and −1, without the trapped one, (+1/0) lies 0.97 eV above the valence-band top, and the uncounted state at a charge of +1 misses being stable by 0.03 eV."]}, "run_times": {"this_property": ["Our DFT code, r²SCAN single point (8 atoms, 4×4×4 k-mesh): 5 s on 4 vCPUs (AMD EPYC).", "Our DFT code, HSE06 single point (8 atoms, 50 k-points): 15 s on 16 vCPUs (AMD EPYC).", "Our DFT code, r²SCAN single point with band energies (8 atoms, 5×5×5 k-mesh, bands at 4 k-points): 6 s on 4 vCPUs (AMD EPYC).", "Our DFT code, r²SCAN DFPT Γ-point phonons, permittivity and Born charges with their ground state (8 atoms, 4×4×4 k-mesh, further k-points of its own for the field's response): 10 s on 16 vCPUs (AMD EPYC).", "pydefect, finite-size charge corrections, 26 runs: 2 to 3 s each on 4 vCPUs (AMD EPYC), summing to 69 s.", "Its runs, timed or not, include those on the perfect crystal, and any on an element, but not those behind its hull of competing phases."]}}